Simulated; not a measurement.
{"material": "amorphous Ge₂₅Se₇₅", "family": "infrared chalcogenide glasses", "design": {"base": "Se", "second": "Ge", "second_percent": 25, "third": null, "third_percent": 0, "fourth": null, "fourth_percent": 0}, "nominal_atomic_percent": {"Ge": 25.0, "Se": 75.0}, "method": "One cell of this glass, which learned potentials quenched from the melt and DFT then relaxed. One cell's values scatter about the glass's. The melts were cooled under a load, which was chosen to bring six trial glasses near their measured densities. So fast a quench leaves more disorder than a real glass has, and the composition may really crystallise or unmix. VASP then calculated the cells in r²SCAN+rVV10 at one k-point, without spin. A cell counts as relaxed if no force is over 0.15 eV/Å. A learned potential proposes how the ions follow a strain or a field, and directions in which it slides are pinned. That can leave one cell's modulus a fifth too high. The moduli are Voigt's averages, an upper bound. Neighbours are counted within 0.4 Å of the sum of their covalent radii but not across four-membered rings, and their means are over the atoms. The mean bond length averages each kind of bond's median. The formation energy is from the elements' crystals and molecules, whose runs had their own cutoff and k-meshes, with no correction. The electrons' responses are plain r²SCAN's. The spectrum is of independent electrons on a finer mesh, with the empty bands raised by HSE06's shift. Tauc's line is fitted where α is 100,000 to 400,000 per cm. The index is at 1550 nm, from that spectrum alone. The index leaves out the defects' absorption, below the Tauc gap or under 0.25 eV in r²SCAN. A nearly gapless cell's index can be a fifth from the others'.", "check_against_measurements": {"summary": "Against measurements on chalcogenide films and glasses, this method's mean error, and its root-mean-square error in a change, were: density 3% low and 4% (32 cases, and 1 with no value); Young's modulus 14% low and 20% (32 cases); index 7% high and 11% (18 cases); dielectric constant κ 4% high and 24% (8 cases, and 2 with no value); Tauc gap 22% low and 29% (27 cases). Over amorphous materials of all sorts, they were 1% high and 2% for 50 bond lengths, and 1% high and 13% for 53 coordination numbers. Between like materials the Tauc gap did no better than predicting no change. There were too few cases to judge dielectric constant κ. No formation energy or thermal conductivity was compared.", "properties": {"density": {"bar": "met", "least_change_taken_as_resolved": "10%"}, "Young's modulus": {"bar": "missed, with an error in a change of 20%, against a bar of 13% and 44% for predicting no change", "least_change_taken_as_resolved": "22%"}, "refractive index": {"bar": "missed, with an error in a change of 11%, against a bar of 3.5% and 22% for predicting no change", "least_change_taken_as_resolved": "13%"}, "mean bond length": {"bar": "missed, with an error in a change of 2.7% among films, against a bar of 2% and 22% for predicting no change", "least_change_taken_as_resolved": "4%"}, "mean coordination number": {"bar": "missed, with an error in a change of 13% (15% among films), against a bar of 10% and 69% for predicting no change", "least_change_taken_as_resolved": "17%"}}, "failed": {"Tauc gap, between like materials": "an error in a change of 29%, against a bar of 9% and 24% for predicting no change"}}, "atoms_in_the_cell": {"Ge": 25, "Se": 75}, "density_g_per_cm3": 4.185, "youngs_modulus_gpa": 14.313, "mean_coordination": 2.5, "mean_bond_length_angstrom": 2.375, "formation_energy_ev_per_atom": -0.148, "bulk_modulus_gpa": 11.749, "shear_modulus_gpa": 5.518, "failures": [], "structure_from_the_learned_potential": {"cubic_cell_side_angstrom": 14.633, "positions_angstrom": {"Ge": [[12.979, 7.214, 12.951], [6.741, 12.348, 7.641], [8.658, 12.009, 12.281], [0.871, 0.462, 1.75], [5.357, 3.698, 8.089], [3.203, 7.976, 8.4], [2.364, 1.768, 4.904], [2.296, 9.393, 10.894], [13.219, 12.125, 2.213], [6.09, 3.636, 11.802], [4.64, 0.501, 6.429], [3.166, 5.046, 6.337], [12.186, 5.35, 8.339], [13.132, 3.312, 1.88], [3.027, 9.016, 1.086], [8.415, 14.044, 1.902], [3.658, 1.297, 12.678], [14.583, 6.613, 0.921], [10.506, 1.708, 1.984], [12.208, 2.253, 9.906], [10.494, 11.418, 3.495], [7.647, 6.14, 14.053], [7.945, 5.657, 2.832], [11.188, 14.38, 11.421], [10.731, 6.077, 5.25]], "Se": [[10.585, 3.816, 9.179], [3.948, 8.271, 13.647], [8.333, 1.557, 2.963], [10.122, 12.201, 6.83], [0.576, 2.656, 0.87], [9.282, 4.415, 4.352], [13.37, 10.944, 8.156], [1.733, 4.046, 4.711], [14.381, 2.845, 9.144], [8.313, 12.344, 3.554], [14.469, 12.967, 7.703], [12.067, 1.785, 12.234], [1.619, 10.914, 0.728], [4.09, 4.44, 12.923], [5.771, 1.294, 11.581], [6.676, 9.019, 2.487], [14.187, 5.176, 9.585], [13.591, 5.471, 2.774], [6.41, 4.121, 1.842], [13.42, 8.616, 11.059], [8.866, 14.315, 11.868], [5.5, 4.75, 5.966], [9.542, 7.446, 11.228], [7.315, 11.582, 14.25], [4.584, 1.353, 4.214], [14.571, 5.481, 13.451], [4.012, 10.23, 12.353], [0.692, 0.302, 4.099], [12.654, 4.941, 6.052], [7.617, 10.328, 6.732], [6.793, 7.295, 4.122], [12.29, 12.803, 4.28], [0.351, 10.018, 12.081], [2.634, 13.788, 12.457], [4.907, 12.806, 6.233], [6.76, 4.652, 9.735], [5.55, 7.883, 8.362], [7.588, 7.988, 12.598], [2.549, 7.068, 10.486], [0.484, 10.819, 2.81], [11.155, 11.354, 8.821], [2.417, 0.945, 7.116], [11.334, 7.574, 8.416], [3.071, 4.174, 8.544], [10.498, 14.273, 0.839], [10.75, 10.83, 12.264], [11.667, 0.088, 9.109], [12.305, 12.581, 12.505], [5.564, 5.922, 0.558], [2.282, 7.248, 6.336], [5.879, 11.943, 9.825], [7.809, 10.768, 10.437], [2.429, 10.201, 8.675], [6.643, 13.7, 0.334], [0.173, 14.106, 9.72], [11.339, 10.921, 1.348], [9.486, 6.9, 7.122], [3.033, 14.294, 1.076], [11.377, 7.805, 3.724], [11.183, 3.448, 0.527], [2.511, 3.122, 11.709], [10.14, 9.507, 4.873], [13.855, 13.791, 0.647], [4.578, 9.97, 2.677], [12.277, 1.879, 3.557], [8.628, 13.828, 7.604], [8.089, 4.018, 13.035], [2.536, 13.777, 10.104], [10.987, 6.009, 12.349], [3.949, 1.718, 0.387], [6.185, 1.459, 7.926], [5.535, 9.302, 6.456], [13.164, 8.417, 0.356], [9.242, 6.635, 1.1], [2.001, 7.094, 2.048]]}}, "structure_relaxed_by_dft": {"cubic_cell_side_angstrom": 14.535, "positions_angstrom": {"Ge": [[12.917, 7.228, 12.847], [6.683, 12.269, 7.617], [8.608, 11.806, 12.201], [0.849, 0.462, 1.707], [5.291, 3.672, 8.071], [3.19, 7.905, 8.346], [2.33, 1.728, 4.85], [2.333, 9.379, 10.84], [13.114, 12.034, 2.092], [6.036, 3.598, 11.767], [4.603, 0.472, 6.406], [3.127, 5.004, 6.256], [12.146, 5.341, 8.331], [13.034, 3.326, 1.87], [3.067, 9.002, 1.084], [8.303, 13.973, 1.85], [3.585, 1.282, 12.596], [14.531, 6.606, 0.928], [10.394, 1.74, 1.97], [12.146, 2.243, 9.909], [10.381, 11.314, 3.381], [7.565, 6.087, 13.998], [7.912, 5.611, 2.852], [11.114, 14.204, 11.324], [10.717, 6.059, 5.221]], "Se": [[10.538, 3.839, 9.224], [4.032, 8.264, 13.571], [8.24, 1.554, 2.988], [10.0, 12.175, 6.738], [0.555, 2.657, 0.828], [9.28, 4.375, 4.345], [13.254, 10.854, 8.067], [1.705, 4.0, 4.615], [14.323, 2.803, 9.126], [8.214, 12.281, 3.511], [14.412, 12.865, 7.654], [11.997, 1.678, 12.224], [1.712, 10.943, 0.711], [4.034, 4.405, 12.894], [5.718, 1.265, 11.512], [6.698, 8.976, 2.51], [14.16, 5.14, 9.564], [13.541, 5.467, 2.791], [6.386, 4.046, 1.873], [13.347, 8.604, 10.94], [8.789, 14.107, 11.754], [5.471, 4.674, 5.928], [9.403, 7.416, 11.145], [7.221, 11.433, 14.156], [4.562, 1.312, 4.182], [14.46, 5.45, 13.37], [4.053, 10.239, 12.299], [0.684, 0.221, 4.056], [12.599, 4.879, 6.047], [7.567, 10.283, 6.647], [6.75, 7.236, 4.145], [12.208, 12.652, 4.191], [0.365, 10.018, 11.974], [2.569, 13.656, 12.453], [4.776, 12.67, 6.283], [6.665, 4.672, 9.714], [5.545, 7.808, 8.266], [7.496, 7.954, 12.548], [2.572, 7.039, 10.469], [0.469, 10.74, 2.73], [11.041, 11.285, 8.71], [2.377, 0.94, 7.08], [11.292, 7.562, 8.378], [3.001, 4.172, 8.477], [10.383, 14.23, 0.785], [10.708, 10.621, 12.078], [11.603, 0.118, 9.025], [12.22, 12.391, 12.39], [5.491, 5.865, 0.634], [2.245, 7.206, 6.275], [5.82, 11.818, 9.793], [7.758, 10.603, 10.323], [2.445, 10.147, 8.594], [6.553, 13.584, 0.251], [0.197, 13.99, 9.666], [11.197, 10.881, 1.215], [9.448, 6.887, 7.076], [3.032, 14.241, 1.077], [11.404, 7.758, 3.667], [11.071, 3.511, 0.549], [2.467, 3.125, 11.61], [9.947, 9.376, 4.683], [13.772, 13.699, 0.53], [4.608, 9.942, 2.692], [12.174, 1.884, 3.537], [8.532, 13.802, 7.563], [8.049, 3.972, 12.986], [2.534, 13.488, 10.093], [10.892, 6.048, 12.327], [3.912, 1.791, 0.373], [6.134, 1.435, 7.919], [5.465, 9.261, 6.387], [13.16, 8.437, 0.343], [9.183, 6.632, 1.113], [2.037, 7.086, 2.065]]}}, "run_times": ["melt and quench on a learned NEP in LAMMPS, and an anneal on PET-MAD-S 1.6, 6 runs (100 atoms): 773 to 812 s each on 4 vCPUs (AMD EPYC).", "r²SCAN+rVV10 relaxation in VASP, 6 runs (100 atoms): 304 to 6,963 s each on 16 vCPUs (AMD EPYC).", "r²SCAN response to a field in VASP, 4 runs (100 atoms): 1,113 to 3,417 s each on 16 vCPUs (AMD EPYC, Intel Xeon).", "r²SCAN+rVV10 force constants in VASP, 4 runs (100 atoms): 446 to 723 s each on 16 vCPUs (AMD EPYC, Intel Xeon).", "r²SCAN+rVV10 elastic constants in VASP, 6 runs (100 atoms): 644 to 1,140 s each on 16 vCPUs (AMD EPYC, Intel Xeon).", "HSE06 levels in VASP, 4 runs (100 atoms): 170 to 232 s each on 16 vCPUs (AMD EPYC).", "r²SCAN optical spectrum in VASP, 4 runs (100 atoms): 441 to 641 s each on 16 vCPUs (AMD EPYC)."]}